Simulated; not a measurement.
{"formula": "V4S9Br4", "space_group": "P4/nmm", "property": "Bader charges", "method": {"name": "r²SCAN+rVV10, with Bader's analysis of the density", "program": "our DFT code", "known_error": "In our tests on over 100 crystals, our DFT code's and VASP's mean charges of an element differed by 0.01 e in the median, and by about 0.3 e at most, in perchlorates, where our DFT code's match a calculation with all the electrons."}, "notes": ["Sites are numbered by element in the order of the structure's list, and are given only where an element's atoms differ by 0.05 e or more.", "A Bader charge is not an oxidation state: in a salt it's usually smaller, and in an alloy it also counts how the atoms share the space.", "Our own script averages the atoms' charges, and gives any maximum of the density on a bond between two like atoms of a non-metal or metalloid to those atoms.", "The remaining notes are on the crystal's structure and ground state.", "Without a U, the gap in r²SCAN+rVV10 of a compound with moments on an open d shell can be several times too narrow.", "r²SCAN+rVV10 can choose the wrong magnetic order, or give one to a crystal that really has none."], "caution": "The crystal's structure or ground state is in some doubt; see the notes after the results.", "values": {"mean_charges_e": {"V": 1.51, "S": -0.43, "Br": -0.54}, "charges_of_unlike_sites_e": {"S1": -1.03, "S2": -0.35, "S3": -0.36}, "mean_basin_volumes_Å3": {"V": 9.2, "S": 24.9, "Br": 33.3}}, "structure": {"origin_choice": 2, "cell": {"a": 10.92, "c": 7.021}, "sites": [["V", "8j", 0.1111, 0.1111, 0.1252], ["S", "2c", 0.25, 0.25, 0.9777], ["S", "8i", 0.25, 0.0354, 0.3588], ["S", "8i", 0.25, 0.5578, 0.1094], ["Br", "8j", 0.0519, 0.0519, 0.7768]], "relaxed_in": "r²SCAN+rVV10", "starting_structure": "a calculated one from the Materials Project"}, "ground_state": {"method": "r²SCAN+rVV10", "program": "our DFT code", "energy_above_hull_meV_per_atom": 0, "magnetic_order": "antiferromagnetic"}, "notes_on_the_results": {"notes": ["The basins leave out 6% of the cell, where the density is under 0.001 electrons per bohr³.", "The remaining notes are on the crystal's structure and ground state.", "In its magnetic order, a distortion shifts atoms by up to 0.03 Å, which is averaged out in the structure that is given."]}, "run_times": {"this_property": ["Our DFT code, r²SCAN+rVV10 single point with Bader charges (34 atoms, 54 k-points, spin-polarised): 2.0 min on 16 vCPUs (AMD EPYC)."]}}